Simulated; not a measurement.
{"formula": "Zr2CoIrBi2", "space_group": "Pm", "property": "effective masses", "method": {"name": "r²SCAN without spin–orbit coupling or phonons, as the bare bands' conductivity masses, averaged over each edge's carriers at 300 K", "program": "The DFT code and BoltzTraP2 26.3.1", "known_error": "We have no test on the edges of a gap that may lie between d levels, whose masses depend strongly on the functional."}, "notes": ["A carrier's mass is the harmonic mean over directions.", "The distance to the next band is the least at one k-point, among the states within 0.1 eV of the edge.", "Spin–orbit coupling on its heavy atoms can change the masses markedly.", "Values are capped at 50 mₑ. A heavier mass is only rough, and the interpolation's noise can make it far too light.", "Coordinates of k are in the reciprocal axes of the conventional cell.", "The remaining notes are on the crystal's structure and ground state.", "r²SCAN puts the magnetic metals Cr, Fe and Co too low in energy beside many of their compounds, so one that has been made can seem unstable, most of all where that element is among its competing phases.", "Without spin–orbit coupling, the gap in r²SCAN of a compound of Pb, Bi or Po can be far wider than the real one, as it is in PbTe and Bi₂Te₃.", "With spin–orbit coupling a gap in r²SCAN is usually too narrow, so it needn't be nearer the real one than the gap without."], "caution": "The crystal's structure or ground state is in some doubt; see the notes after the results.", "values": {"electron_mass_mₑ": 2.1, "electron_masses_by_direction_mₑ": {"along a": 1.1, "along b": 2.0, "normal to the ab plane": "over 50"}, "electron_density_of_states_mass_mₑ": 2.5, "effective_density_of_conduction_states_at_300_K_per_cm3": 1e+20, "conduction_bottom_at": "zone-boundary point k = (0.5, 0.5, −0.5)", "distance_to_the_next_conduction_band_eV": 0.22, "hole_mass_mₑ": 0.82, "hole_masses_by_direction_mₑ": {"along b": 0.54, "at 2° from a": 0.66, "at 2° from the normal to the ab plane": 3.2}, "hole_density_of_states_mass_mₑ": 1.3, "effective_density_of_valence_states_at_300_K_per_cm3": 3.8e+19, "valence_top_at": "Γ", "distance_to_the_next_valence_band_eV": 0.0}, "structure": {"cell": {"a": 7.75, "b": 4.468, "c": 14.82, "beta": 99.89}, "sites": [["Zr", "1a", 0, 0, 0], ["Zr", "1a", 0.2449, 0, 0.7489], ["Zr", "1a", 0.4934, 0, 0.4922], ["Zr", "1a", 0.7517, 0, 0.2504], ["Zr", "1b", 0.2468, 0.5, 0.2509], ["Zr", "1b", 0.4946, 0.5, 0.9998], ["Zr", "1b", 0.7474, 0.5, 0.7481], ["Zr", "1b", 0.9971, 0.5, 0.492], ["Co", "1a", 0.0617, 0, 0.188], ["Co", "1a", 0.308, 0, 0.9374], ["Co", "1a", 0.8102, 0, 0.4324], ["Co", "1b", 0.3079, 0.5, 0.432], ["Ir", "1a", 0.5576, 0, 0.6834], ["Ir", "1b", 0.0587, 0.5, 0.6838], ["Ir", "1b", 0.5606, 0.5, 0.1872], ["Ir", "1b", 0.8104, 0.5, 0.9373], ["Bi", "1a", 0.1224, 0, 0.3718], ["Bi", "1a", 0.3618, 0, 0.1217], ["Bi", "1a", 0.6111, 0, 0.8751], ["Bi", "1a", 0.8684, 0, 0.614], ["Bi", "1b", 0.1324, 0.5, 0.8766], ["Bi", "1b", 0.3688, 0.5, 0.6146], ["Bi", "1b", 0.6246, 0.5, 0.3776], ["Bi", "1b", 0.8848, 0.5, 0.1286]], "relaxed_in": "r²SCAN", "starting_structure": "a calculated one from the Open Quantum Materials Database"}, "ground_state": {"method": "r²SCAN", "program": "dft", "energy_above_hull_meV_per_atom": 15, "magnetic_order": "none"}, "notes_on_the_results": {"notes": ["Electrons, whose edge lies at the zone-boundary point k = (0.5, 0.5, −0.5): 1.15 mₑ along a, 1.97 along b and 51 normal to the ab plane, with a harmonic mean of 2.14. Their density-of-states mass, with all bands and valleys, is 2.53 mₑ. At the edge's own wavevector, the next band lies 0.27 eV higher. Among the states within 0.1 eV of the edge, that vertical distance falls to about 0.22 eV.", "The remaining notes are on the crystal's structure and ground state.", "The ground state's band edges weren't searched for again with spin–orbit coupling, so its gap with that may be too wide."]}, "run_times": {"this_property": ["r²SCAN single point with band energies, 6 runs (24 atoms, 18 k-points): from 34 s (bands at 39 k-points) to 3.7 min (bands at 320 k-points) on 16 vCPUs (AMD EPYC), summing to 14 min.", "r²SCAN single point with band energies (24 atoms, 18 k-points, bands at 2 k-points): 36 s on 4 vCPUs (AMD EPYC).", "BoltzTraP2, band interpolation and Boltzmann transport (24 atoms, 14 bands, 658 irreducible k-points): 25 s on 4 vCPUs (AMD EPYC).", "Together these used 3.9 vCPU-hours."]}}